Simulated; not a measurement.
{"formula": "BiTe2", "space_group": "C2/m", "property": "Seebeck coefficient against doping and temperature", "of": {"carriers": "holes"}, "method": {"name": "Boltzmann equation at a constant relaxation time, on HSE06's bands with spin–orbit coupling, as our own script fitted them to its levels and r²SCAN's", "program": "The DFT code and BoltzTraP2 26.3.1", "known_error": "In our tests on five undoped semimetals at 300 K, it had the wrong sign in two, and missed the measured coefficients by 8 to 79 μV/K, while it gave another, Fe₂VAl, a false gap of about 1 eV. In later tests with the DFT code on ScAs and WSi₂, whose bands overlap by over 1 eV, it had the right signs, and missed their small coefficients by up to 7 μV/K. In our tests on 16 doped crystals with gaps under 1 eV in r²SCAN, it missed 66 measured coefficients by 20 μV/K in the median, and nine in ten by under 70. Our checks add no k-points between the lines that a note describes, so a value can occasionally be off by several times what they show, above all where many bands cross near an edge, as in a supercell."}, "notes": ["The undoped values hang on the gap, and the coefficient above all on the assumption that electrons and holes have the same relaxation time.", "Each mass is that of one parabolic band with as many holes and the same conductivity or Seebeck coefficient. Those are of the holes alone, and count the undoped crystal's own among them.", "The values without an axis are for grains of all orientations side by side. In so low a symmetry the axes are the conductivity's principal ones, which are found anew at each doping and temperature.", "While one sign of carrier conducts, the coefficient depends on how the relaxation time changes with energy, and not on its length. The second set of values has scattering in proportion to the density of states, which in doped crystals missed measurements by more, nearly always falling short, and sometimes had the wrong sign.", "Doping only moves the Fermi level in the static crystal's bands, which is crude at 10²¹ per cm³. Phonon drag and polarons are left out, and whether the crystal can be so doped or so heated isn't calculated.", "The remaining notes are on the crystal's structure and ground state.", "Without spin–orbit coupling, the gap in r²SCAN+rVV10 of a compound of Pb, Bi or Po can be far wider than the real one, as it is in PbTe and Bi₂Te₃.", "With spin–orbit coupling a gap in r²SCAN+rVV10 is usually too narrow, so it needn't be nearer the real one than the gap without."], "caution": "Some of these results are doubtful; see the notes after them.", "structure": {"cell": {"a": 18.362, "b": 4.422, "c": 13.193, "beta": 128.14}, "sites": [["Bi", "4i", 0.1164, 0, 0.4045], ["Bi", "4i", 0.1969, 0, 0.0854], ["Te", "4i", 0.1542, 0, 0.8325], ["Te", "4i", 0.2954, 0, 0.6616], ["Te", "4i", 0.4082, 0, 0.4494], ["Te", "4i", 0.4624, 0, 0.0645]], "relaxed_in": "r²SCAN+rVV10", "starting_structure": "a guess, made by putting other elements into another crystal's structure, and relaxing or resizing it with learned potentials"}, "values": {"net_doping_per_cm3": [1e+18, 1e+19, 1e+20, 1e+21], "seebeck_coefficient_microvolt_per_K": {"300 K": [316, 181, 88, 41], "600 K": [22, 230, 168, 72], "900 K": [9, 81, 213, 96]}, "seebeck_coefficient_with_scattering_by_density_of_states_microvolt_per_K": {"300 K": [185, 106, 3, 3], "600 K": [-94, 47, 45, 6], "900 K": [-63, -45, 52, 13]}, "seebeck_coefficient_by_axis_microvolt_per_K": {"best conducting": {"300 K": [294, 178, 88, 46], "600 K": [-43, 195, 173, 79], "900 K": [-39, 29, 227, 102]}, "second": {"300 K": [341, 185, 88, 33], "600 K": [136, 270, 163, 62], "900 K": [98, 164, 197, 86]}, "third": {"300 K": [329, 186, 80, 54], "600 K": [10, 234, 175, 85], "900 K": [-63, 24, 220, 107]}}, "conductivity_over_relaxation_time_1e18_per_ohm_m_s": {"300 K": [0.16, 1.4, 9.5, 56], "600 K": [0.78, 1.2, 8.4, 52], "900 K": [2.5, 2.6, 7.3, 46]}, "conductivity_over_relaxation_time_by_axis_1e18_per_ohm_m_s": {"best conducting": {"300 K": [0.24, 2.0, 13, 83], "600 K": [1.4, 1.9, 12, 77], "900 K": [4.2, 4.2, 10, 70]}, "second": {"300 K": [0.21, 1.8, 13, 70], "600 K": [0.8, 1.6, 12, 64], "900 K": [2.8, 3.1, 10, 58]}, "third": {"300 K": [0.033, 0.29, 2.0, 14], "600 K": [0.16, 0.26, 1.8, 13], "900 K": [0.63, 0.63, 1.6, 12]}}, "undoped_seebeck_coefficient_microvolt_per_K": {"300 K": -58, "600 K": -23, "900 K": 0}, "undoped_seebeck_coefficient_with_scattering_by_density_of_states_microvolt_per_K": {"300 K": -208, "600 K": -107, "900 K": -65}, "undoped_seebeck_coefficient_by_axis_microvolt_per_K": {"best conducting": {"300 K": -142, "600 K": -82, "900 K": -46}, "second": {"300 K": 122, "600 K": 92, "900 K": 90}, "third": {"300 K": -9, "600 K": -39, "900 K": -72}}, "undoped_conductivity_over_relaxation_time_1e18_per_ohm_m_s": {"300 K": 0.069, "600 K": 0.79, "900 K": 2.5}, "undoped_conductivity_over_relaxation_time_by_axis_1e18_per_ohm_m_s": {"best conducting": {"300 K": 0.13, "600 K": 1.4, "900 K": 4.3}, "second": {"300 K": 0.06, "600 K": 0.77, "900 K": 2.7}, "third": {"300 K": 0.012, "600 K": 0.16, "900 K": 0.64}}, "undoped_carriers_of_each_sign_per_cm3": {"300 K": 1.7e+17, "600 K": 3.1e+18, "900 K": 1.5e+19}, "fermi_level_below_the_valence_band_top_eV": {"300 K": [-0.04, 0.03, 0.15, 0.36], "600 K": [-0.09, -0.03, 0.11, 0.34], "900 K": [-0.11, -0.08, 0.06, 0.32]}, "conductivity_mass_in_electron_masses": {"300 K": [0.19, 0.21, 0.3, 0.51], "600 K": [0.27, 0.27, 0.34, 0.55], "900 K": [0.36, 0.37, 0.4, 0.61]}, "seebeck_mass_in_electron_masses": {"300 K": [0.35, 0.38, 0.67, 1.4], "600 K": [0.56, 0.58, 0.79, 1.2], "900 K": [0.8, 0.81, 0.91, 1.1]}, "highest_power_factor_over_relaxation_time_1e10_W_per_m_K2_s": {"300 K": 11, "600 K": 32, "900 K": 50}, "doping_at_that_power_factor_per_cm3": {"300 K": 7e+20, "600 K": 5e+20, "900 K": 5e+20}, "seebeck_coefficient_at_that_power_factor_microvolt_per_K": {"300 K": 51, "600 K": 105, "900 K": 137}, "with_a_coefficient_of_at_least_100_microvolt_per_K": {"highest_power_factor_over_relaxation_time_1e10_W_per_m_K2_s": {"300 K": 6.0}, "doping_at_that_power_factor_per_cm3": {"300 K": 5e+19}, "seebeck_coefficient_at_that_power_factor_microvolt_per_K": {"300 K": 101}}, "gap_of_these_bands_eV": 0.15}, "ground_state": {"method": "r²SCAN+rVV10", "program": "dft", "energy_above_hull_meV_per_atom": 47, "magnetic_order": "none"}, "notes_on_the_results": {"notes": ["The bands are r²SCAN's, corrected by a fit to HSE06's own levels at 37 k-points. Near the edges the fit misses a point that is left out of it by about 5 meV, on average.", "The bands have a gap of 0.15 eV, against a gap of 0.04 eV in r²SCAN with spin–orbit coupling. A narrow gap or an overlap can change much with the method, and these results with it. HSE06 was made self-consistent on a thin k-mesh, which can widen a narrow gap by about 0.05 eV.", "Within 0.3 eV of their top, the valence bands have maxima at a point near k = (0.99, 0.25, −0.5) (2 valleys), at Γ (one valley, 0.15 eV lower), at a point near k = (1, 0.24, −0.5) (2 valleys, 0.28 eV lower) and at the zone-boundary point k = (1, 0, 0) (one valley, 0.29 eV lower). Here k is in the reciprocal axes of the conventional cell. Valleys with a barrier of under 15 meV between them count as one. Where two bands cross, the interpolation can make the crossing look like a valley.", "The sums count the calculated bands' states within 1.2 eV of the band edges, with BoltzTraP2's limit on the Fermi function's argument (fd._FD_XMAX) set to 60. For the second set, our script finds the mean squared velocity at each energy in bins of 0.005 meV, on up to eight randomly shifted k-meshes.", "BoltzTraP2 interpolated the bands from 1,771 k-points that symmetry leaves distinct, and misses further points near the edges by about 1 meV. The crystal's lattice planes lie up to 10.4 Å apart, so each k-point near a band edge was put on a line of 16 across the zone, at right angles to those planes. As a check, the sums were repeated with lines of half as many, and with a Fourier series that is smoother from one line to the next, and on a coarser mesh of the interpolated bands, each time with other random shifts. That changes the given tables of Seebeck coefficients and conductivities by 1% or less, with a coefficient's size taken as at least 86 μV/K and at most 500.", "The undoped crystal's own electrons and holes change the coefficient by 10 μV/K or more up to 10¹⁸ per cm³ at 300 K, up to 10¹⁹ at 600 K and up to 10²⁰ at 900 K, and the second set's often at heavier doping and lower temperature too. Those values hang on the gap, and on giving electrons and holes the same relaxation time.", "The highest power factor is sought among the dopings of 10¹⁷ to 10²¹ per cm³ that give the coefficient the carriers' own sign, and leave the Fermi level within 0.5 eV of the gap. At 300 K its coefficient is under 100 μV/K in size, so the carriers' own conduction of heat would leave a poor thermoelectric.", "The remaining notes are on the crystal's structure and ground state.", "Learned potentials relaxed some other structures of this formula and put them higher, and DFT didn't calculate them, so one may still be lower."]}, "run_times": {"this_property": ["r²SCAN single point, 2 runs (12 atoms): 9 s (24 k-points) and 17 s (96 k-points) on 4 vCPUs (AMD EPYC).", "r²SCAN single point with band energies, 4 runs (12 atoms, 60 k-points): from 11 s (bands at 45 k-points) to 18 s (bands at 115 k-points) on 16 vCPUs (AMD EPYC), summing to 54 s.", "r²SCAN single point with band energies, 2 runs (12 atoms, 60 k-points, bands at 15 k-points): 14 to 15 s each on 4 vCPUs (AMD EPYC).", "r²SCAN+SOC single point with band energies, 11 runs (12 atoms, 48 k-points): from 19 s (bands at 4 k-points) to 84 s (bands at 70 k-points) on 16 vCPUs (AMD EPYC), summing to 8.9 min.", "Gaussian-process model of a hybrid's correction to the bands, 3 runs: 2 s each on 4 vCPUs (Intel Xeon), summing to 6 s.", "HSE06+SOC single point with band energies, 5 runs (12 atoms, 16 k-points, bands at 6 k-points, light settings): 93 s to 3.2 min each on 32 vCPUs, summing to 9.6 min.", "r²SCAN+SOC single point with band energies, 17 runs (12 atoms, 48 k-points): from 58 s (bands at 80 k-points) to 4.5 min (bands at 81 k-points) on 16 vCPUs (Intel Xeon), summing to 31 min.", "BoltzTraP2, band interpolation and Boltzmann transport, 4 runs (12 atoms, 10 bands): from 37 s to 68 s (both of those: 1,771 irreducible k-points) on 4 vCPUs (AMD EPYC), summing to 3.4 min.", "BoltzTraP2, band interpolation and search for valleys (12 atoms, 10 bands, 409 irreducible k-points): 13 s on 4 vCPUs (AMD EPYC).", "Together these used 16 vCPU-hours."]}}